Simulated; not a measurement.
{"formula": "Cs6Br2Cl3F", "space_group": "C2/m", "property": "refractive index and optical absorption", "method": {"name": "r²SCAN+rVV10 by independent particles, moved to HSE06's gap, without excitons, local fields, phonons or spin–orbit coupling", "program": "dft", "known_error": "In our tests on 54 crystals with direct gaps over 1.2 eV, it missed the refractive index measured below the gap by 3% on average, while Abbe numbers were about a quarter too high, and absorption near the edge was often only half the measured."}, "notes": ["The onsets rest on HSE06's gap, which is too narrow in such halides, and leave out excitons, which lower a real edge and so take back part of that error. In our tests on five, that gap lay from 1.5 eV under the measured edge of absorption to 0.3 above it.", "The remaining notes are on the crystal's structure and ground state.", "The gap of a halide in r²SCAN+rVV10 is typically 25 to 35% too narrow, by our tests."], "caution": "Some of these results are doubtful; see the notes after them.", "values": {"refractive_index_at_long_wavelengths": 1.6, "electronic_permittivity": 2.54, "refractive_index_at_589_nm": 1.61, "birefringence_at_long_wavelengths": 0.005, "birefringence_at_589_nm": 0.005, "abbe_number": 45, "onset_of_direct_absorption_at_1_per_μm_eV": 5.86, "onset_above_band_gap_eV": 0.06, "onset_of_direct_absorption_at_10_per_μm_eV": 6.44, "direct_absorption_at_589_nm_per_μm": 0, "efficiency_of_an_ideal_solar_cell_0.5_μm_thick_by_direct_absorption_percent": 0.0}, "structure": {"cell": {"a": 21.094, "b": 4.855, "c": 9.777, "beta": 103.21}, "sites": [["Cs", "4i", 0.1517, 0, 0.5686], ["Cs", "4i", 0.1649, 0, 0.0964], ["Cs", "4i", 0.494, 0, 0.7198], ["Br", "4i", 0.3369, 0, 0.1671], ["Cl", "2a", 0, 0, 0], ["Cl", "4i", 0.3265, 0, 0.6567], ["F", "2c", 0, 0, 0.5]], "relaxed_in": "r²SCAN+rVV10", "starting_structure": "a calculated one from the Alexandria database"}, "ground_state": {"method": "r²SCAN+rVV10", "program": "dft", "energy_above_hull_meV_per_atom": 73, "magnetic_order": "none"}, "notes_on_the_results": {"notes": ["Every transition is moved up by 0.74 eV, which makes the least direct gap 5.80 eV, as in HSE06. That is also its band gap.", "The transition across r²SCAN+rVV10's least direct gap, at Γ, is allowed: its Kane energy 2|p|²/m is 2.33 eV, as a mean over polarisations. That is summed over the 3 transitions within about 0.03 eV of the lowest. Another strong transition lies only 0.07 eV higher, and isn't counted.", "The polarisations' onsets lie close together: their spread, from where one reaches 1 per μm to where all do, is 0.06 eV.", "Up to 13 eV, the mean ε₂, smoothed by 0.1 eV, has peaks of 2.3 at 8.3 eV and 3.1 at 9.6 eV.", "Spin–orbit coupling, which is left out, narrows the least direct gap by 0.14 eV, and may move the onsets by as much."]}, "run_times": {"this_property": ["HSE06 single point with band energies (12 atoms, 15 k-points, bands at 5 k-points): 16 s on 16 vCPUs (Intel Xeon).", "r²SCAN+rVV10 single point with independent-particle optics (12 atoms, 36 k-points, 130 bands, k·p interpolation between the k-points): 88 s on 4 vCPUs (Intel Xeon).", "r²SCAN+rVV10 single point with independent-particle optics (12 atoms, 36 k-points, 1 k-point for the optics, 43 empty bands): 74 s on 4 vCPUs (Intel Xeon).", "Together these used 15 vCPU-minutes."]}}